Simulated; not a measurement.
{"material": "amorphous Ti₀.₈Be₀.₂O₁.₁N₀.₄₇ on GaN", "family": "amorphous insulators on GaN and silicon carbide", "design": {"channel": "GaN", "host": "Ti", "guest": "Be", "share": 0.2, "nitrogen": 0.3}, "what": "one periodic stack of amorphous Ti₀.₈Be₀.₂O₁.₁N₀.₄₇ and GaN(0001), with two interfaces", "formula": "Be9Ga120Ti37H18N144O56", "method": "Quenched from the melt with the learned potential PET-MAD, and partly relaxed in r²SCAN with the channel's inner planes held. The barriers use this stack's line-up, HSE06 edges for the channel, and dielectric-dependent PBE0 edges for the vibrating glass. The channel is two mirrored halves, whose backs are capped with hydrogen and face each other across a gap.", "check_against_measurements": {"summary": "Barriers for holes were compared with 18 photoemission values from three groups, mostly of simple oxides on GaN. A change of insulator within one group's values was 0.63 eV off, against 1.03 eV for predicting no change, but among the metal oxides alone it was hardly better than predicting no change. Barriers for electrons failed the same check (1.6 eV off, no better than no change), and oxynitrides, the interface's own dipole and the other properties are unchecked.", "properties": {"barrier for holes": {"bar": "missed, with an error in a change of 0.63 eV, where 0.5 was allowed and predicting no change gives 1.03", "least_change_taken_as_resolved": "0.65 eV"}}, "failed": {"barrier for electrons": "an error in a change of 1.63 eV, against a bar of 0.50 and 1.60 for predicting no change"}}, "known_limit": "Against 12 measured cases on GaN and SiC, ten of this method's conduction edges were within about 0.8 eV, as often high as low. MgO's was about 3 eV too low, and that of an oxide of Al and Ti 1.5 eV too high. So a change in the barrier for electrons between insulators was no better than predicting none.", "caveats": ["By our own rule, a cell is partly crystallised if its cations' strongest Bragg peak is over half a perfect crystal's. Glassy ones have 0.15 to 0.4 of it, and some lie between.", "The hybrid's gaps of these glasses can miss those of real films by about 2 eV either way. Silica's is 9.9 eV against a measured 8.9 (Afanas'ev and Stesmans, 2000), and MgO's barriers on GaN are 2.3 eV for holes and 0.1 for electrons, against a measured 1.2 and 2.8 (Supardan and colleagues, 2019)."], "against_photoemission": "This very pair wasn't compared. In the check's TiO₂ on GaN, the insulator's conduction edge over the channel's valence edge is 0.53 eV above one group's measured value, and the barrier for holes is 0.34 eV above one group's measured value. Nitrogen moves the valence edge, and this design may miss by another amount.", "quench_ps": 14.1, "partly_crystallised": false, "strongest_bragg_peak_of_the_cations": 0.332, "barriers_ev": {"electrons": 0.125, "holes": -0.044}, "r2scan_gap_at_one_k_point_ev": 1.791, "largest_force_left_ev_angstrom": 0.047, "structure_from_learned_potential": {"lattice_angstrom": [[9.567, 5.524, 0.0], [-9.567, 5.524, 0.0], [0.0, 0.0, 44.304]], "sites_fractional": [["Ga", 0.9906, 0.4953, 0.6344], ["Ga", 0.1625, 0.8308, 0.6309], ["Ga", 0.9965, 0.9973, 0.6306], ["Ga", 0.1577, 0.328, 0.6371], ["Ga", 0.3272, 0.663, 0.6355], ["Ga", 0.3328, 0.1668, 0.6324], ["Ga", 0.4945, 0.4993, 0.6337], ["Ga", 0.6618, 0.8313, 0.6321], ["Ga", 0.4944, 0.9926, 0.6346], ["Ga", 0.6614, 0.3338, 0.6334], ["Ga", 0.8241, 0.6661, 0.6316], ["Ga", 0.8272, 0.1614, 0.6338], ["N", 0.1605, 0.6615, 0.6192], ["N", 0.3318, 0.9978, 0.6188], ["N", 0.1649, 0.167, 0.6192], ["N", 0.324, 0.4947, 0.6208], ["N", 0.4927, 0.8271, 0.6189], ["N", 0.4957, 0.3336, 0.6182], ["N", 0.6586, 0.6648, 0.6175], ["N", 0.8299, 0.9981, 0.6178], ["N", 0.6609, 0.1637, 0.6203], ["N", 0.8284, 0.5, 0.6186], ["N", 0.995, 0.8302, 0.6179], ["N", 0.9933, 0.3296, 0.6198], ["Ga", 0.1661, 0.6652, 0.575], ["Ga", 0.334, 0.0001, 0.5746], ["Ga", 0.1671, 0.168, 0.5749], ["Ga", 0.3318, 0.4992, 0.5759], ["Ga", 0.4985, 0.8321, 0.5749], ["Ga", 0.4998, 0.3339, 0.5745], ["Ga", 0.6653, 0.6663, 0.5741], ["Ga", 0.8326, 1.0, 0.5742], ["Ga", 0.666, 0.1662, 0.5754], ["Ga", 0.8331, 0.4999, 0.5747], ["Ga", 0.9992, 0.8327, 0.5739], ["Ga", 0.9996, 0.3329, 0.5755], ["N", 0.0, 0.5, 0.5602], ["N", 0.1667, 0.8333, 0.5602], ["N", 0.0, 0.0, 0.5602], ["N", 0.1667, 0.3333, 0.5602], ["N", 0.3333, 0.6667, 0.5602], ["N", 0.3333, 0.1667, 0.5602], ["N", 0.5, 0.5, 0.5602], ["N", 0.6667, 0.8333, 0.5602], ["N", 0.5, 0.0, 0.5602], ["N", 0.6667, 0.3333, 0.5602], ["N", 0.8333, 0.6667, 0.5602], ["N", 0.8333, 0.1667, 0.5602], ["Ga", 0.0, 0.5, 0.516], ["Ga", 0.1667, 0.8333, 0.516], ["Ga", 0.0, 0.0, 0.516], ["Ga", 0.1667, 0.3333, 0.516], ["Ga", 0.3333, 0.6667, 0.516], ["Ga", 0.3333, 0.1667, 0.516], ["Ga", 0.5, 0.5, 0.516], ["Ga", 0.6667, 0.8333, 0.516], ["Ga", 0.5, 0.0, 0.516], ["Ga", 0.6667, 0.3333, 0.516], ["Ga", 0.8333, 0.6667, 0.516], ["Ga", 0.8333, 0.1667, 0.516], ["N", 0.1667, 0.6667, 0.5016], ["N", 0.3333, 1.0, 0.5016], ["N", 0.1667, 0.1667, 0.5016], ["N", 0.3333, 0.5, 0.5016], ["N", 0.5, 0.8333, 0.5016], ["N", 0.5, 0.3333, 0.5016], ["N", 0.6667, 0.6667, 0.5016], ["N", 0.8333, 1.0, 0.5016], ["N", 0.6667, 0.1667, 0.5016], ["N", 0.8333, 0.5, 0.5016], ["N", 0.0, 0.8333, 0.5016], ["N", 1.0, 0.3333, 0.5016], ["Ga", 0.1667, 0.6667, 0.4574], ["Ga", 0.3333, 1.0, 0.4574], ["Ga", 0.1667, 0.1667, 0.4574], ["Ga", 0.3333, 0.5, 0.4574], ["Ga", 0.5, 0.8333, 0.4574], ["Ga", 0.5, 0.3333, 0.4574], ["Ga", 0.6667, 0.6667, 0.4574], ["Ga", 0.8333, 1.0, 0.4574], ["Ga", 0.6667, 0.1667, 0.4574], ["Ga", 0.8333, 0.5, 0.4574], ["Ga", 0.0, 0.8333, 0.4574], ["Ga", 1.0, 0.3333, 0.4574], ["N", 0.0, 0.5, 0.443], ["N", 0.1667, 0.8333, 0.443], ["N", 0.0, 0.0, 0.443], ["N", 0.1667, 0.3333, 0.443], ["N", 0.3333, 0.6667, 0.443], ["N", 0.3333, 0.1667, 0.443], ["N", 0.5, 0.5, 0.443], ["N", 0.6667, 0.8333, 0.443], ["N", 0.5, 0.0, 0.443], ["N", 0.6667, 0.3333, 0.443], ["N", 0.8333, 0.6667, 0.443], ["N", 0.8333, 0.1667, 0.443], ["Ga", 0.0, 0.5, 0.3988], ["Ga", 0.1667, 0.8333, 0.3988], ["Ga", 0.0, 0.0, 0.3988], ["Ga", 0.1667, 0.3333, 0.3988], ["Ga", 0.3333, 0.6667, 0.3988], ["Ga", 0.3333, 0.1667, 0.3988], ["Ga", 0.5, 0.5, 0.3988], ["Ga", 0.6667, 0.8333, 0.3988], ["Ga", 0.5, 0.0, 0.3988], ["Ga", 0.6667, 0.3333, 0.3988], ["Ga", 0.8333, 0.6667, 0.3988], ["Ga", 0.8333, 0.1667, 0.3988], ["N", 0.1667, 0.6667, 0.3844], ["N", 0.3333, 1.0, 0.3844], ["N", 0.1667, 0.1667, 0.3844], ["N", 0.3333, 0.5, 0.3844], ["N", 0.5, 0.8333, 0.3844], ["N", 0.5, 0.3333, 0.3844], ["N", 0.6667, 0.6667, 0.3844], ["N", 0.8333, 1.0, 0.3844], ["N", 0.6667, 0.1667, 0.3844], ["N", 0.8333, 0.5, 0.3844], ["N", 0.0, 0.8333, 0.3844], ["N", 1.0, 0.3333, 0.3844], ["H", 0.3333, 1.0, 0.3613], ["H", 0.1667, 0.1667, 0.3613], ["H", 0.3333, 0.5, 0.3613], ["H", 0.5, 0.8333, 0.3613], ["H", 0.6667, 0.6667, 0.3613], ["H", 0.6667, 0.1667, 0.3613], ["H", 0.8333, 0.5, 0.3613], ["H", 0.0, 0.8333, 0.3613], ["H", 1.0, 0.3333, 0.3613], ["Ga", 0.0045, 0.5045, 0.9996], ["Ga", 0.169, 0.8362, 0.0003], ["Ga", 0.9996, 0.0048, 0.0002], ["Ga", 0.1653, 0.3333, 0.0006], ["Ga", 0.3355, 0.6709, 0.0005], ["Ga", 0.3308, 0.1692, 0.0024], ["Ga", 0.5002, 0.5014, 0.9992], ["Ga", 0.6677, 0.8324, 0.9992], ["Ga", 0.4971, 0.0048, 0.0022], ["Ga", 0.6654, 0.3314, 0.9998], ["Ga", 0.8332, 0.6643, 0.003], ["Ga", 0.8229, 0.1592, 0.9985], ["N", 0.1695, 0.67, 0.0153], ["N", 0.3297, 0.0017, 0.0164], ["N", 0.1634, 0.1691, 0.0159], ["N", 0.3335, 0.5006, 0.0139], ["N", 0.5028, 0.8377, 0.0137], ["N", 0.5005, 0.3357, 0.0143], ["N", 0.6661, 0.6667, 0.0147], ["N", 0.8307, 0.9985, 0.0145], ["N", 0.6662, 0.169, 0.0153], ["N", 0.835, 0.4966, 0.0151], ["N", 0.9993, 0.8363, 0.0138], ["N", 0.9944, 0.3299, 0.0122], ["Ga", 0.1671, 0.6672, 0.0589], ["Ga", 0.3326, 0.9999, 0.0595], ["Ga", 0.166, 0.1669, 0.0594], ["Ga", 0.3336, 0.4999, 0.0584], ["Ga", 0.5008, 0.834, 0.0584], ["Ga", 0.5006, 0.334, 0.0586], ["Ga", 0.6662, 0.6668, 0.0588], ["Ga", 0.8329, 0.9998, 0.0584], ["Ga", 0.6673, 0.1675, 0.0589], ["Ga", 0.8336, 0.4986, 0.0589], ["Ga", 0.0006, 0.8345, 0.0585], ["Ga", 0.9987, 0.3325, 0.0577], ["N", 0.0, 0.5, 0.0731], ["N", 0.1667, 0.8333, 0.0731], ["N", 0.0, 0.0, 0.0731], ["N", 0.1667, 0.3333, 0.0731], ["N", 0.3333, 0.6667, 0.0731], ["N", 0.3333, 0.1667, 0.0731], ["N", 0.5, 0.5, 0.0731], ["N", 0.6667, 0.8333, 0.0731], ["N", 0.5, 0.0, 0.0731], ["N", 0.6667, 0.3333, 0.0731], ["N", 0.8333, 0.6667, 0.0731], ["N", 0.8333, 0.1667, 0.0731], ["Ga", 0.0, 0.5, 0.1172], ["Ga", 0.1667, 0.8333, 0.1172], ["Ga", 0.0, 0.0, 0.1172], ["Ga", 0.1667, 0.3333, 0.1172], ["Ga", 0.3333, 0.6667, 0.1172], ["Ga", 0.3333, 0.1667, 0.1172], ["Ga", 0.5, 0.5, 0.1172], ["Ga", 0.6667, 0.8333, 0.1172], ["Ga", 0.5, 0.0, 0.1172], ["Ga", 0.6667, 0.3333, 0.1172], ["Ga", 0.8333, 0.6667, 0.1172], ["Ga", 0.8333, 0.1667, 0.1172], ["N", 0.1667, 0.6667, 0.1317], ["N", 0.3333, 1.0, 0.1317], ["N", 0.1667, 0.1667, 0.1317], ["N", 0.3333, 0.5, 0.1317], ["N", 0.5, 0.8333, 0.1317], ["N", 0.5, 0.3333, 0.1317], ["N", 0.6667, 0.6667, 0.1317], ["N", 0.8333, 1.0, 0.1317], ["N", 0.6667, 0.1667, 0.1317], ["N", 0.8333, 0.5, 0.1317], ["N", 0.0, 0.8333, 0.1317], ["N", 1.0, 0.3333, 0.1317], ["Ga", 0.1667, 0.6667, 0.1759], ["Ga", 0.3333, 1.0, 0.1759], ["Ga", 0.1667, 0.1667, 0.1759], ["Ga", 0.3333, 0.5, 0.1759], ["Ga", 0.5, 0.8333, 0.1759], ["Ga", 0.5, 0.3333, 0.1759], ["Ga", 0.6667, 0.6667, 0.1759], ["Ga", 0.8333, 1.0, 0.1759], ["Ga", 0.6667, 0.1667, 0.1759], ["Ga", 0.8333, 0.5, 0.1759], ["Ga", 0.0, 0.8333, 0.1759], ["Ga", 1.0, 0.3333, 0.1759], ["N", 0.0, 0.5, 0.1903], ["N", 0.1667, 0.8333, 0.1903], ["N", 0.0, 0.0, 0.1903], ["N", 0.1667, 0.3333, 0.1903], ["N", 0.3333, 0.6667, 0.1903], ["N", 0.3333, 0.1667, 0.1903], ["N", 0.5, 0.5, 0.1903], ["N", 0.6667, 0.8333, 0.1903], ["N", 0.5, 0.0, 0.1903], ["N", 0.6667, 0.3333, 0.1903], ["N", 0.8333, 0.6667, 0.1903], ["N", 0.8333, 0.1667, 0.1903], ["Ga", 0.0, 0.5, 0.2345], ["Ga", 0.1667, 0.8333, 0.2345], ["Ga", 0.0, 0.0, 0.2345], ["Ga", 0.1667, 0.3333, 0.2345], ["Ga", 0.3333, 0.6667, 0.2345], ["Ga", 0.3333, 0.1667, 0.2345], ["Ga", 0.5, 0.5, 0.2345], ["Ga", 0.6667, 0.8333, 0.2345], ["Ga", 0.5, 0.0, 0.2345], ["Ga", 0.6667, 0.3333, 0.2345], ["Ga", 0.8333, 0.6667, 0.2345], ["Ga", 0.8333, 0.1667, 0.2345], ["N", 0.1667, 0.6667, 0.2489], ["N", 0.3333, 1.0, 0.2489], ["N", 0.1667, 0.1667, 0.2489], ["N", 0.3333, 0.5, 0.2489], ["N", 0.5, 0.8333, 0.2489], ["N", 0.5, 0.3333, 0.2489], ["N", 0.6667, 0.6667, 0.2489], ["N", 0.8333, 1.0, 0.2489], ["N", 0.6667, 0.1667, 0.2489], ["N", 0.8333, 0.5, 0.2489], ["N", 0.0, 0.8333, 0.2489], ["N", 1.0, 0.3333, 0.2489], ["H", 0.3333, 1.0, 0.272], ["H", 0.1667, 0.1667, 0.272], ["H", 0.3333, 0.5, 0.272], ["H", 0.5, 0.8333, 0.272], ["H", 0.6667, 0.6667, 0.272], ["H", 0.6667, 0.1667, 0.272], ["H", 0.8333, 0.5, 0.272], ["H", 0.0, 0.8333, 0.272], ["H", 1.0, 0.3333, 0.272], ["O", 0.7129, 0.5417, 0.9027], ["Ti", 0.4851, 0.185, 0.7024], ["O", 0.9419, 0.8258, 0.9257], ["O", 0.2409, 0.6555, 0.8678], ["Ti", 0.0058, 0.6784, 0.6977], ["Ti", 0.8245, 0.3835, 0.7079], ["Ti", 0.5923, 0.6161, 0.7917], ["N", 0.5792, 0.7266, 0.8867], ["Ti", 0.6831, 0.641, 0.8728], ["N", 0.1608, 0.1468, 0.7219], ["N", 0.5563, 0.7459, 0.7731], ["Ti", 0.3472, 0.8191, 0.8424], ["O", 0.7215, 0.0415, 0.7802], ["Ti", 0.161, 0.9815, 0.8214], ["O", 0.7348, 0.7538, 0.7235], ["O", 0.4281, 0.4559, 0.8018], ["Ti", 0.9727, 0.1275, 0.6943], ["Be", 0.2141, 0.3091, 0.7099], ["Ti", 0.0222, 0.6358, 0.8101], ["Ti", 0.5958, 0.3412, 0.7664], ["O", 0.2101, 0.7244, 0.8078], ["N", 0.5007, 0.133, 0.762], ["O", 0.0567, 0.544, 0.9587], ["N", 0.2897, 0.1617, 0.9607], ["N", 0.3243, 0.9981, 0.7169], ["O", 0.4159, 0.6629, 0.8303], ["O", 0.9398, 0.5001, 0.8426], ["O", 0.538, 0.524, 0.9573], ["Ti", 0.3934, 0.5741, 0.8698], ["Ti", 0.3813, 0.7361, 0.7804], ["O", 0.0044, 0.7895, 0.8217], ["O", 0.9016, 0.0478, 0.7332], ["N", 0.6498, 0.3542, 0.6755], ["O", 0.0326, 0.6549, 0.9015], ["N", 0.1436, 0.6681, 0.718], ["N", 0.864, 0.8192, 0.8679], ["O", 0.0857, 0.2162, 0.7771], ["Ti", 0.4304, 0.344, 0.8358], ["N", 0.4909, 0.476, 0.8654], ["O", 0.3544, 0.6625, 0.9589], ["N", 0.8573, 0.8522, 0.7771], ["N", 0.9485, 0.2546, 0.8511], ["Ti", 0.5136, 0.7306, 0.9313], ["N", 0.043, 0.4065, 0.9057], ["Ti", 0.3182, 0.8155, 0.7032], ["O", 0.5085, 0.2369, 0.8587], ["Ti", 0.6595, 0.1296, 0.7499], ["Be", 0.6208, 0.861, 0.8639], ["Be", 0.8955, 0.3367, 0.8259], ["N", 0.3603, 0.8183, 0.7467], ["O", 0.8391, 0.6223, 0.9619], ["N", 0.1947, 0.0497, 0.9083], ["O", 0.0053, 0.0007, 0.6732], ["O", 0.5318, 0.8949, 0.9225], ["Ti", 0.6092, 0.0821, 0.9301], ["N", 0.1978, 0.0114, 0.7817], ["O", 0.8152, 0.119, 0.6759], ["O", 0.8463, 0.017, 0.9098], ["Ti", 0.673, 0.4938, 0.9417], ["Ti", 0.0112, 0.7131, 0.9383], ["O", 0.4799, 0.0492, 0.9627], ["O", 0.6416, 0.961, 0.7248], ["O", 0.3386, 0.5574, 0.9109], ["O", 0.2329, 0.4315, 0.7301], ["Ti", 0.1763, 0.4955, 0.9375], ["O", 0.4971, 0.9602, 0.6761], ["O", 0.171, 0.3438, 0.9566], ["Ti", 0.3428, 0.0898, 0.8759], ["Ti", 0.0541, 0.0529, 0.7571], ["Be", 0.9126, 0.445, 0.7653], ["Ti", 0.0563, 0.54, 0.8772], ["O", 0.3428, 0.1566, 0.6741], ["N", 0.8286, 0.5493, 0.7187], ["O", 0.0792, 0.1809, 0.889], ["O", 0.5727, 0.3387, 0.8094], ["O", 0.2636, 0.1713, 0.8449], ["N", 0.1214, 0.3097, 0.6802], ["Ti", 0.966, 0.9471, 0.8972], ["Ti", 0.3281, 0.9706, 0.7586], ["O", 0.9896, 0.0506, 0.9591], ["O", 0.0193, 0.0363, 0.8285], ["N", 0.2734, 0.9373, 0.8504], ["N", 0.9743, 0.4914, 0.6776], ["O", 0.6605, 0.3369, 0.9574], ["Ti", 0.8556, 0.852, 0.8256], ["Ti", 0.1584, 0.1664, 0.9372], ["O", 0.6986, 0.6602, 0.8274], ["O", 0.2553, 0.5363, 0.7841], ["O", 0.5271, 0.9271, 0.8583], ["O", 0.7288, 0.9254, 0.8363], ["Be", 0.3207, 0.509, 0.8134], ["N", 0.1734, 0.8449, 0.9574], ["Ti", 0.7189, 0.8829, 0.7503], ["O", 0.7377, 0.1915, 0.902], ["Be", 0.6097, 0.2588, 0.8328], ["O", 0.669, 0.5484, 0.7659], ["O", 0.4457, 0.0736, 0.9083], ["O", 0.1527, 0.8344, 0.6731], ["Be", 0.6453, 0.9672, 0.6883], ["O", 0.5136, 0.5173, 0.6751], ["O", 0.5166, 0.342, 0.7252], ["Ti", 0.0959, 0.2206, 0.8478], ["Ti", 0.6423, 0.4943, 0.6954], ["Ti", 0.9125, 0.2168, 0.8923], ["O", 0.6596, 0.1897, 0.71], ["O", 0.2444, 0.4018, 0.8413], ["Ti", 0.1068, 0.3831, 0.7642], ["O", 0.674, 0.8468, 0.6738], ["N", 0.7486, 0.327, 0.7599], ["O", 0.9783, 0.4083, 0.7943], ["O", 0.6814, 0.8276, 0.9565], ["Be", 0.744, 0.7719, 0.6882], ["Ti", 0.1315, 0.4981, 0.7022], ["Ti", 0.3074, 0.0193, 0.9403], ["O", 0.7149, 0.2091, 0.8265], ["Be", 0.8141, 0.9929, 0.9453], ["O", 0.458, 0.913, 0.8045], ["Ti", 0.646, 0.0206, 0.818], ["Ti", 0.1579, 0.9944, 0.7004], ["N", 0.0246, 0.8484, 0.7263], ["Ti", 0.8658, 0.7195, 0.7492], ["O", 0.9418, 0.6077, 0.7735], ["O", 0.804, 0.6814, 0.6732], ["O", 0.7595, 0.0971, 0.9587], ["O", 0.3028, 0.6603, 0.6777], ["N", 0.9841, 0.3966, 0.7339]]}, "structure_after_r2scan": {"lattice_angstrom": [[9.567, 5.524, 0.0], [-9.567, 5.524, 0.0], [0.0, 0.0, 44.304]], "sites_fractional": [["Ga", 0.994, 0.4956, 0.6342], ["Ga", 0.1634, 0.8317, 0.6298], ["Ga", 0.9993, 0.998, 0.6308], ["Ga", 0.1611, 0.3286, 0.6367], ["Ga", 0.331, 0.6636, 0.6354], ["Ga", 0.3368, 0.1662, 0.6329], ["Ga", 0.4972, 0.4989, 0.6336], ["Ga", 0.6647, 0.8309, 0.6321], ["Ga", 0.4982, 0.9929, 0.6347], ["Ga", 0.6647, 0.3344, 0.6335], ["Ga", 0.8266, 0.6663, 0.6315], ["Ga", 0.8313, 0.1615, 0.6339], ["N", 0.1639, 0.6626, 0.6193], ["N", 0.335, 0.9976, 0.6187], ["N", 0.1687, 0.1669, 0.6194], ["N", 0.3273, 0.4955, 0.6206], ["N", 0.4961, 0.8278, 0.6188], ["N", 0.4986, 0.3335, 0.6183], ["N", 0.6608, 0.6645, 0.6174], ["N", 0.8327, 0.9983, 0.6178], ["N", 0.6646, 0.1641, 0.6204], ["N", 0.8315, 0.5006, 0.6185], ["N", 0.9956, 0.831, 0.6172], ["N", 0.9962, 0.3297, 0.6197], ["Ga", 0.1666, 0.6652, 0.5751], ["Ga", 0.3347, 0.0004, 0.5747], ["Ga", 0.1677, 0.168, 0.5751], ["Ga", 0.3322, 0.4992, 0.5759], ["Ga", 0.499, 0.8323, 0.575], ["Ga", 0.5001, 0.3339, 0.5747], ["Ga", 0.6655, 0.6663, 0.5742], ["Ga", 0.8331, 0.0, 0.5743], ["Ga", 0.6664, 0.1663, 0.5756], ["Ga", 0.8334, 0.5, 0.5747], ["Ga", 0.9989, 0.8329, 0.5737], ["Ga", 0.9998, 0.3328, 0.5755], ["N", 0.0, 0.5, 0.5602], ["N", 0.1667, 0.8333, 0.5602], ["N", 0.0, 0.0, 0.5602], ["N", 0.1667, 0.3333, 0.5602], ["N", 0.3333, 0.6667, 0.5602], ["N", 0.3333, 0.1667, 0.5602], ["N", 0.5, 0.5, 0.5602], ["N", 0.6667, 0.8333, 0.5602], ["N", 0.5, 0.0, 0.5602], ["N", 0.6667, 0.3333, 0.5602], ["N", 0.8333, 0.6667, 0.5602], ["N", 0.8333, 0.1667, 0.5602], ["Ga", 0.0, 0.5, 0.516], ["Ga", 0.1667, 0.8333, 0.516], ["Ga", 0.0, 0.0, 0.516], ["Ga", 0.1667, 0.3333, 0.516], ["Ga", 0.3333, 0.6667, 0.516], ["Ga", 0.3333, 0.1667, 0.516], ["Ga", 0.5, 0.5, 0.516], ["Ga", 0.6667, 0.8333, 0.516], ["Ga", 0.5, 0.0, 0.516], ["Ga", 0.6667, 0.3333, 0.516], ["Ga", 0.8333, 0.6667, 0.516], ["Ga", 0.8333, 0.1667, 0.516], ["N", 0.1667, 0.6667, 0.5016], ["N", 0.3333, 1.0, 0.5016], ["N", 0.1667, 0.1667, 0.5016], ["N", 0.3333, 0.5, 0.5016], ["N", 0.5, 0.8333, 0.5016], ["N", 0.5, 0.3333, 0.5016], ["N", 0.6667, 0.6667, 0.5016], ["N", 0.8333, 1.0, 0.5016], ["N", 0.6667, 0.1667, 0.5016], ["N", 0.8333, 0.5, 0.5016], ["N", 0.0, 0.8333, 0.5016], ["N", 1.0, 0.3333, 0.5016], ["Ga", 0.1667, 0.6667, 0.4574], ["Ga", 0.3333, 1.0, 0.4574], ["Ga", 0.1667, 0.1667, 0.4574], ["Ga", 0.3333, 0.5, 0.4574], ["Ga", 0.5, 0.8333, 0.4574], ["Ga", 0.5, 0.3333, 0.4574], ["Ga", 0.6667, 0.6667, 0.4574], ["Ga", 0.8333, 1.0, 0.4574], ["Ga", 0.6667, 0.1667, 0.4574], ["Ga", 0.8333, 0.5, 0.4574], ["Ga", 0.0, 0.8333, 0.4574], ["Ga", 1.0, 0.3333, 0.4574], ["N", 0.0, 0.5, 0.443], ["N", 0.1667, 0.8333, 0.443], ["N", 0.0, 0.0, 0.443], ["N", 0.1667, 0.3333, 0.443], ["N", 0.3333, 0.6667, 0.443], ["N", 0.3333, 0.1667, 0.443], ["N", 0.5, 0.5, 0.443], ["N", 0.6667, 0.8333, 0.443], ["N", 0.5, 0.0, 0.443], ["N", 0.6667, 0.3333, 0.443], ["N", 0.8333, 0.6667, 0.443], ["N", 0.8333, 0.1667, 0.443], ["Ga", 0.0, 0.5, 0.3988], ["Ga", 0.1667, 0.8333, 0.3988], ["Ga", 0.0, 0.0, 0.3988], ["Ga", 0.1667, 0.3333, 0.3988], ["Ga", 0.3333, 0.6667, 0.3988], ["Ga", 0.3333, 0.1667, 0.3988], ["Ga", 0.5, 0.5, 0.3988], ["Ga", 0.6667, 0.8333, 0.3988], ["Ga", 0.5, 0.0, 0.3988], ["Ga", 0.6667, 0.3333, 0.3988], ["Ga", 0.8333, 0.6667, 0.3988], ["Ga", 0.8333, 0.1667, 0.3988], ["N", 0.1667, 0.6667, 0.3844], ["N", 0.3333, 1.0, 0.3844], ["N", 0.1667, 0.1667, 0.3844], ["N", 0.3333, 0.5, 0.3844], ["N", 0.5, 0.8333, 0.3844], ["N", 0.5, 0.3333, 0.3844], ["N", 0.6667, 0.6667, 0.3844], ["N", 0.8333, 1.0, 0.3844], ["N", 0.6667, 0.1667, 0.3844], ["N", 0.8333, 0.5, 0.3844], ["N", 0.0, 0.8333, 0.3844], ["N", 1.0, 0.3333, 0.3844], ["H", 0.3333, 1.0, 0.3613], ["H", 0.1667, 0.1667, 0.3613], ["H", 0.3333, 0.5, 0.3613], ["H", 0.5, 0.8333, 0.3613], ["H", 0.6667, 0.6667, 0.3613], ["H", 0.6667, 0.1667, 0.3613], ["H", 0.8333, 0.5, 0.3613], ["H", 0.0, 0.8333, 0.3613], ["H", 1.0, 0.3333, 0.3613], ["Ga", 0.0073, 0.5057, 0.9989], ["Ga", 0.1728, 0.8381, 0.9999], ["Ga", 0.0026, 0.0064, 0.9998], ["Ga", 0.1684, 0.335, 0.0001], ["Ga", 0.3385, 0.6725, 1.0], ["Ga", 0.3344, 0.171, 0.0022], ["Ga", 0.5038, 0.5036, 0.9989], ["Ga", 0.6717, 0.8343, 0.9988], ["Ga", 0.501, 0.0062, 0.0017], ["Ga", 0.6687, 0.3332, 0.9998], ["Ga", 0.8367, 0.666, 0.0027], ["Ga", 0.8263, 0.1606, 0.998], ["N", 0.1724, 0.6712, 0.015], ["N", 0.3339, 0.0037, 0.0161], ["N", 0.1664, 0.1707, 0.0156], ["N", 0.3364, 0.5021, 0.0138], ["N", 0.5061, 0.8388, 0.0136], ["N", 0.5037, 0.3381, 0.0144], ["N", 0.6696, 0.6684, 0.0146], ["N", 0.8342, 0.0003, 0.0144], ["N", 0.6696, 0.1703, 0.0151], ["N", 0.8382, 0.4983, 0.0151], ["N", 0.0029, 0.8381, 0.0137], ["N", 0.9977, 0.3315, 0.012], ["Ga", 0.1674, 0.6673, 0.0586], ["Ga", 0.3331, 0.0001, 0.0593], ["Ga", 0.1662, 0.1671, 0.0591], ["Ga", 0.334, 0.5001, 0.0582], ["Ga", 0.5011, 0.8341, 0.0582], ["Ga", 0.501, 0.3345, 0.0585], ["Ga", 0.6666, 0.667, 0.0586], ["Ga", 0.8332, 0.0, 0.0583], ["Ga", 0.6676, 0.1677, 0.0587], ["Ga", 0.8341, 0.4989, 0.0587], ["Ga", 0.0009, 0.8347, 0.0583], ["Ga", 0.999, 0.3327, 0.0575], ["N", 0.0, 0.5, 0.0731], ["N", 0.1667, 0.8333, 0.0731], ["N", 0.0, 0.0, 0.0731], ["N", 0.1667, 0.3333, 0.0731], ["N", 0.3333, 0.6667, 0.0731], ["N", 0.3333, 0.1667, 0.0731], ["N", 0.5, 0.5, 0.0731], ["N", 0.6667, 0.8333, 0.0731], ["N", 0.5, 0.0, 0.0731], ["N", 0.6667, 0.3333, 0.0731], ["N", 0.8333, 0.6667, 0.0731], ["N", 0.8333, 0.1667, 0.0731], ["Ga", 0.0, 0.5, 0.1172], ["Ga", 0.1667, 0.8333, 0.1172], ["Ga", 0.0, 0.0, 0.1172], ["Ga", 0.1667, 0.3333, 0.1172], ["Ga", 0.3333, 0.6667, 0.1172], ["Ga", 0.3333, 0.1667, 0.1172], ["Ga", 0.5, 0.5, 0.1172], ["Ga", 0.6667, 0.8333, 0.1172], ["Ga", 0.5, 0.0, 0.1172], ["Ga", 0.6667, 0.3333, 0.1172], ["Ga", 0.8333, 0.6667, 0.1172], ["Ga", 0.8333, 0.1667, 0.1172], ["N", 0.1667, 0.6667, 0.1317], ["N", 0.3333, 1.0, 0.1317], ["N", 0.1667, 0.1667, 0.1317], ["N", 0.3333, 0.5, 0.1317], ["N", 0.5, 0.8333, 0.1317], ["N", 0.5, 0.3333, 0.1317], ["N", 0.6667, 0.6667, 0.1317], ["N", 0.8333, 1.0, 0.1317], ["N", 0.6667, 0.1667, 0.1317], ["N", 0.8333, 0.5, 0.1317], ["N", 0.0, 0.8333, 0.1317], ["N", 1.0, 0.3333, 0.1317], ["Ga", 0.1667, 0.6667, 0.1759], ["Ga", 0.3333, 1.0, 0.1759], ["Ga", 0.1667, 0.1667, 0.1759], ["Ga", 0.3333, 0.5, 0.1759], ["Ga", 0.5, 0.8333, 0.1759], ["Ga", 0.5, 0.3333, 0.1759], ["Ga", 0.6667, 0.6667, 0.1759], ["Ga", 0.8333, 1.0, 0.1759], ["Ga", 0.6667, 0.1667, 0.1759], ["Ga", 0.8333, 0.5, 0.1759], ["Ga", 0.0, 0.8333, 0.1759], ["Ga", 1.0, 0.3333, 0.1759], ["N", 0.0, 0.5, 0.1903], ["N", 0.1667, 0.8333, 0.1903], ["N", 0.0, 0.0, 0.1903], ["N", 0.1667, 0.3333, 0.1903], ["N", 0.3333, 0.6667, 0.1903], ["N", 0.3333, 0.1667, 0.1903], ["N", 0.5, 0.5, 0.1903], ["N", 0.6667, 0.8333, 0.1903], ["N", 0.5, 0.0, 0.1903], ["N", 0.6667, 0.3333, 0.1903], ["N", 0.8333, 0.6667, 0.1903], ["N", 0.8333, 0.1667, 0.1903], ["Ga", 0.0, 0.5, 0.2345], ["Ga", 0.1667, 0.8333, 0.2345], ["Ga", 0.0, 0.0, 0.2345], ["Ga", 0.1667, 0.3333, 0.2345], ["Ga", 0.3333, 0.6667, 0.2345], ["Ga", 0.3333, 0.1667, 0.2345], ["Ga", 0.5, 0.5, 0.2345], ["Ga", 0.6667, 0.8333, 0.2345], ["Ga", 0.5, 0.0, 0.2345], ["Ga", 0.6667, 0.3333, 0.2345], ["Ga", 0.8333, 0.6667, 0.2345], ["Ga", 0.8333, 0.1667, 0.2345], ["N", 0.1667, 0.6667, 0.2489], ["N", 0.3333, 1.0, 0.2489], ["N", 0.1667, 0.1667, 0.2489], ["N", 0.3333, 0.5, 0.2489], ["N", 0.5, 0.8333, 0.2489], ["N", 0.5, 0.3333, 0.2489], ["N", 0.6667, 0.6667, 0.2489], ["N", 0.8333, 1.0, 0.2489], ["N", 0.6667, 0.1667, 0.2489], ["N", 0.8333, 0.5, 0.2489], ["N", 0.0, 0.8333, 0.2489], ["N", 1.0, 0.3333, 0.2489], ["H", 0.3333, 1.0, 0.272], ["H", 0.1667, 0.1667, 0.272], ["H", 0.3333, 0.5, 0.272], ["H", 0.5, 0.8333, 0.272], ["H", 0.6667, 0.6667, 0.272], ["H", 0.6667, 0.1667, 0.272], ["H", 0.8333, 0.5, 0.272], ["H", 0.0, 0.8333, 0.272], ["H", 1.0, 0.3333, 0.272], ["O", 0.7259, 0.5416, 0.9033], ["Ti", 0.4975, 0.1807, 0.7032], ["O", 0.9536, 0.8287, 0.9263], ["O", 0.2568, 0.6613, 0.8682], ["Ti", 0.0148, 0.6808, 0.6964], ["Ti", 0.8355, 0.3871, 0.7088], ["Ti", 0.6253, 0.6311, 0.7908], ["N", 0.5907, 0.7291, 0.887], ["Ti", 0.696, 0.6426, 0.8737], ["N", 0.18, 0.1579, 0.7207], ["N", 0.5622, 0.7405, 0.7709], ["Ti", 0.3627, 0.8249, 0.8429], ["O", 0.7311, 0.0396, 0.7803], ["Ti", 0.1734, 0.9848, 0.8208], ["O", 0.7486, 0.7589, 0.7232], ["O", 0.4535, 0.4695, 0.8023], ["Ti", 0.9843, 0.1321, 0.6953], ["Be", 0.2305, 0.3197, 0.7084], ["Ti", 0.0359, 0.6366, 0.8098], ["Ti", 0.6047, 0.3397, 0.7662], ["O", 0.2241, 0.7302, 0.8081], ["N", 0.512, 0.1325, 0.7592], ["O", 0.0613, 0.5451, 0.9583], ["N", 0.3032, 0.1673, 0.9603], ["N", 0.3314, 0.9902, 0.716], ["O", 0.4287, 0.668, 0.8306], ["O", 0.9541, 0.5038, 0.8428], ["O", 0.5451, 0.5308, 0.9571], ["Ti", 0.4064, 0.579, 0.8699], ["Ti", 0.3981, 0.7402, 0.7819], ["O", 0.0189, 0.7926, 0.8211], ["O", 0.9189, 0.0508, 0.7348], ["N", 0.6598, 0.3564, 0.6757], ["O", 0.0508, 0.6662, 0.9013], ["N", 0.1595, 0.679, 0.7156], ["N", 0.8786, 0.8171, 0.8688], ["O", 0.1104, 0.2316, 0.7768], ["Ti", 0.4419, 0.3502, 0.8354], ["N", 0.5026, 0.4799, 0.8655], ["O", 0.3595, 0.6637, 0.9587], ["N", 0.8341, 0.8186, 0.7802], ["N", 0.9602, 0.2541, 0.8502], ["Ti", 0.5227, 0.7294, 0.9312], ["N", 0.0557, 0.4123, 0.9049], ["Ti", 0.3447, 0.817, 0.705], ["O", 0.5213, 0.2419, 0.8588], ["Ti", 0.6732, 0.1291, 0.7497], ["Be", 0.6372, 0.8669, 0.8648], ["Be", 0.909, 0.3419, 0.826], ["N", 0.3747, 0.8216, 0.7479], ["O", 0.8463, 0.6249, 0.962], ["N", 0.208, 0.0567, 0.9082], ["O", 0.0121, 0.0065, 0.6733], ["O", 0.5409, 0.8938, 0.9221], ["Ti", 0.6188, 0.0811, 0.9291], ["N", 0.2085, 0.0146, 0.7807], ["O", 0.8275, 0.12, 0.6758], ["O", 0.8541, 0.0168, 0.9093], ["Ti", 0.6801, 0.4973, 0.9421], ["Ti", 0.0202, 0.7142, 0.9384], ["O", 0.4889, 0.0487, 0.9621], ["O", 0.6546, 0.9626, 0.7244], ["O", 0.3493, 0.5582, 0.9111], ["O", 0.2462, 0.4388, 0.7294], ["Ti", 0.1864, 0.4989, 0.9373], ["O", 0.5098, 0.9649, 0.6762], ["O", 0.1779, 0.3457, 0.9564], ["Ti", 0.3563, 0.095, 0.8757], ["Ti", 0.0839, 0.0747, 0.7553], ["Be", 0.9238, 0.4472, 0.7658], ["Ti", 0.071, 0.5483, 0.8772], ["O", 0.3552, 0.1538, 0.6743], ["N", 0.8404, 0.5561, 0.7187], ["O", 0.0875, 0.1814, 0.8881], ["O", 0.5788, 0.333, 0.8086], ["O", 0.275, 0.1727, 0.8444], ["N", 0.1306, 0.3148, 0.6798], ["Ti", 0.9757, 0.9486, 0.8974], ["Ti", 0.3365, 0.9707, 0.7577], ["O", 0.9985, 0.0536, 0.9587], ["O", 0.03, 0.0361, 0.8271], ["N", 0.2881, 0.9426, 0.8501], ["N", 0.982, 0.4937, 0.6774], ["O", 0.665, 0.3398, 0.9576], ["Ti", 0.8678, 0.8472, 0.8259], ["Ti", 0.1695, 0.1689, 0.9373], ["O", 0.7119, 0.6565, 0.8294], ["O", 0.2727, 0.5416, 0.7848], ["O", 0.5437, 0.9326, 0.8587], ["O", 0.7426, 0.9247, 0.8367], ["Be", 0.3426, 0.5144, 0.8134], ["N", 0.1832, 0.8491, 0.9571], ["Ti", 0.7272, 0.881, 0.751], ["O", 0.7494, 0.1915, 0.9014], ["Be", 0.6215, 0.2613, 0.8329], ["O", 0.6777, 0.5423, 0.7642], ["O", 0.4559, 0.0735, 0.9079], ["O", 0.1402, 0.8398, 0.6711], ["Be", 0.6598, 0.971, 0.6882], ["O", 0.5175, 0.5126, 0.6749], ["O", 0.5267, 0.3396, 0.7247], ["Ti", 0.1094, 0.2205, 0.847], ["Ti", 0.6466, 0.4924, 0.6956], ["Ti", 0.9259, 0.2203, 0.8915], ["O", 0.6765, 0.1927, 0.7094], ["O", 0.2602, 0.402, 0.8403], ["Ti", 0.1272, 0.3956, 0.764], ["O", 0.6817, 0.847, 0.6735], ["N", 0.7598, 0.3275, 0.759], ["O", 0.9925, 0.4152, 0.7944], ["O", 0.6915, 0.8311, 0.9565], ["Be", 0.7533, 0.7736, 0.6882], ["Ti", 0.1414, 0.5024, 0.7016], ["Ti", 0.3199, 0.0233, 0.9402], ["O", 0.7288, 0.2149, 0.826], ["Be", 0.823, 0.9955, 0.9448], ["O", 0.4753, 0.9176, 0.8053], ["Ti", 0.6627, 0.0242, 0.8193], ["Ti", 0.1661, 0.9907, 0.6993], ["N", 0.0345, 0.8536, 0.7263], ["Ti", 0.8732, 0.7133, 0.7485], ["O", 0.9537, 0.6097, 0.7733], ["O", 0.8083, 0.6803, 0.6729], ["O", 0.7692, 0.1001, 0.9581], ["O", 0.3166, 0.6608, 0.6775], ["N", 0.9995, 0.4089, 0.734]]}, "definitions": "The barrier for holes is the channel's valence edge less the insulator's, and that for electrons is the insulator's conduction edge less the channel's. By our own rule, the glass's valence edge passes over one filled level for every 20 anions, which in oxides usually puts it 0.2 to 0.7 eV under the highest, and with nitrogen can put it further. Its conduction edge passes over up to as many empty levels that are spread over fewer than ten atoms.", "run_times": ["r²SCAN and HSE06 on the channel's crystal (4 atoms): 11 s on 16 vCPUs (Intel Xeon).", "melt, quench and vibrations of the glass with PET-MAD, 6 runs (113 atoms): 1,085 to 2,674 s each on 4 vCPUs (AMD EPYC, Intel Xeon).", "r²SCAN relaxation of the glass in the DFT code, 6 runs (113 atoms): 223 to 890 s each on 16 vCPUs (AMD EPYC, Intel Xeon).", "levels of the glass in the DFT code, once with HSE06 and twice with dielectric-dependent PBE0, 6 runs (113 atoms): 370 to 786 s each on 16 vCPUs (AMD EPYC, Intel Xeon).", "melt and quench of the insulator on the channel with PET-MAD, 10 runs (294 atoms): 917 to 1,589 s each on 16 vCPUs (AMD EPYC, Intel Xeon).", "r²SCAN relaxation of the stack in the DFT code, 10 runs (384 atoms): 327 to 1,769 s each on 16 vCPUs (Intel Xeon)."]}